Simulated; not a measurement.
{"formula": "Tl2ZrCl5F", "space_group": "I4mm", "property": "spin–orbit splittings at the band edges", "method": {"name": "r²SCAN with spin–orbit coupling", "program": "dft", "known_error": "In our tests on 11 semiconductors with no atom heavier than tellurium, r²SCAN's split-off energies were typically 5% under the measured ones (in Carrier and Wei, arXiv:cond-mat/0403409), while its gaps are usually too narrow, and its spin splittings have had only one test against measurement (Sakano et al., arXiv:1205.3005)."}, "notes": ["The bands, and so the gap, were made self-consistent with spin–orbit coupling, with no atom moved.", "Coordinates of k are in the reciprocal axes of the conventional cell.", "The remaining notes are on the crystal's structure and ground state.", "The gap of a halide in r²SCAN+rVV10 is typically 25 to 35% too narrow, by our tests."], "values": {"r²SCAN_gap_without_the_coupling_eV": 3.64, "r²SCAN_gap_with_the_coupling_eV": 3.62, "valence_top_at": "zone-boundary point k = (0, 0, 1)", "conduction_bottom_at": "Γ", "valence_spin_splitting_meV": 0, "valence_spin_splitting_coefficient_α_eV_Å": "under 0.05", "conduction_spin_splitting_meV": 0, "conduction_spin_splitting_coefficient_α_eV_Å": "under 0.05"}, "structure": {"cell": {"a": 7.05, "c": 9.457}, "sites": [["Tl", "4b", 0, 0.5, 0], ["Zr", "2a", 0, 0, 0.2542], ["Cl", "2a", 0, 0, 0.9927], ["Cl", "8c", 0.2485, 0.2485, 0.247], ["F", "2a", 0, 0, 0.4603]], "relaxed_in": "r²SCAN+rVV10", "starting_structure": "a calculated one from the Alexandria database"}, "ground_state": {"method": "r²SCAN+rVV10", "program": "dft", "energy_above_hull_meV_per_atom": 41, "magnetic_order": "none"}, "notes_on_the_results": {"notes": ["Without the coupling, neither edge is a threefold level that lies clear of the other bands, so no split-off energy is given.", "Spins at the valence edge: the band's two branches lie within 1 meV of each other. Near the zone-boundary point k = (0, 0, 1) they have no splitting that is linear in k, or one with a coefficient under 0.05 eV Å. The fit gives about 0.013, which is too small to be resolved here.", "Spins at the conduction edge: the band's two branches lie within 1 meV of each other. Near Γ they have no splitting that is linear in k, or one with a coefficient under 0.05 eV Å."]}, "run_times": {"this_property": ["r²SCAN single point, 2 runs (9 atoms): 10 s (192 k-points) and 11 s (75 k-points) on 4 vCPUs (Intel Xeon).", "r²SCAN single point with band energies, 2 runs (9 atoms, 75 k-points): 11 s (bands at 6 k-points) and 17 s (bands at 34 k-points) on 4 vCPUs (Intel Xeon).", "r²SCAN+SOC single point with band energies (9 atoms, 75 k-points, with a search for the band edges over many further k-points): 24 s on 16 vCPUs (Intel Xeon).", "Together these used 9.7 vCPU-minutes."]}}